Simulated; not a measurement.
{"formula": "Ba2(NO3)(OH)3", "space_group": "P-62m", "property": "piezoelectric response", "method": {"name": "r²SCAN, from the Berry phases and stresses of strained cells, the Born charges and the vibrations at Γ, at 0 K", "program": "dft", "known_error": "In our tests of r²SCAN on three crystals like wurtzite, d₃₃ was 2 to 20% from the measured one, and a soft crystal's coefficients, or those whose electrons' and atoms' parts largely cancel, can be much further off."}, "notes": ["The H nuclei's zero-point motion is left out, and can change the response greatly where a hydrogen bond is short or a group of atoms turns easily.", "The coefficients are the independent ones of one domain, in Voigt's notation, with x along a and y in the plane of a and b. e is for a held strain, and d for a free crystal. Both change sign in the inverted crystal.", "The remaining notes are on the crystal's structure and ground state.", "The gap in r²SCAN is typically 20 to 30% too narrow, by our tests."], "caution": "Some of these results are doubtful; see the notes after them.", "structure": {"cell": {"a": 6.94, "c": 3.809}, "sites": [["Ba", "2c", "1/3", "2/3", 0], ["N", "1a", 0, 0, 0], ["H", "3g", 0.3092, 0, 0.5], ["O", "3f", 0.8194, 0, 0], ["O", "3g", 0.4484, 0, 0.5]], "relaxed_in": "r²SCAN", "starting_structure": "a measured one from the Crystallography Open Database"}, "values": {"largest_longitudinal_e_C_per_m2": 0.2, "largest_longitudinal_d_pC_per_N": 6.0, "largest_shear_d_pC_per_N": 12.1, "size_of_hydrostatic_d_pC_per_N": 0.0, "largest_longitudinal_g_mV_m_per_N": 83.8, "largest_thickness_coupling_k2_percent": 0.7, "largest_shear_thickness_coupling_k2_percent": 3.3, "largest_clamped_film_e31f_C_per_m2": 0.31, "largest_harvesting_figure_GPa": 1.4, "e_C_per_m2": {"e11": -0.2}, "d_pC_per_N": {"d11": -6.0}, "elastic_constants_GPa": {"C11": 76.2, "C12": 43.2, "C13": 28.6, "C33": 91.5, "C44": 3.9}}, "ground_state": {"method": "r²SCAN", "program": "dft", "energy_above_hull_meV_per_atom": 0, "magnetic_order": "none"}, "notes_on_the_results": {"notes": ["The longitudinal e is largest in size along a, at −0.20 C/m². Of that, +0.09 comes from the electrons with the atoms held, and −0.29 from the atoms' shifts, to which the vibration at 105 cm⁻¹ (53% Ba and 37% O, by kinetic energy) gives −0.35.", "A plate's most nearly longitudinal thickness vibration has a coupling k² of up to 0.7%, with the plate's normal along a. Along it, the static permittivity with the cell held is 7.9, and the stiffness against stretching is 76 GPa. A shear thickness vibration's k² is up to 3.3%, with the normal along the lattice's [1 −1 0]. Its motion is along (x, y, z) = (0.50, 0.87, 0.00), with an e of 0.20 C/m² in size and a stiffness at zero field of 16.5 GPa. The static permittivity along that normal is 7.9.", "In a film that its substrate holds in the plane, the transverse coefficient e₃₁,f, which is the charge on its faces for a stretch in the plane, is up to 0.31 C/m² in size, with the film's normal along a. With that normal, e₃₁,f is +0.31 C/m² for a stretch along (x, y, z) = (0.00, 1.00, 0.00), against +0.07 for one across that. Of the +0.31, −0.14 comes from the electrons with the atoms held, and +0.45 from the atoms' shifts, to which the vibration at 105 cm⁻¹ (53% Ba and 37% O, by kinetic energy) gives +0.55. The harvesting figure e₃₁,f²/ε is up to 1.4 GPa, with the normal along a, where the film's relative permittivity is 7.9.", "In size, the largest longitudinal d is 6.0 pC/N, along a. The largest voltage coefficient g of a plate with electrodes on its faces, which is d over the free crystal's permittivity, both along its normal, is 83.8 mV m/N, along a. The largest shear coefficient of any cut is 12.1 pC/N in size, with the field along the lattice's [1 −1 0], and the shear in a plane that contains the field. The crystal isn't polar, so an equal pressure on all sides gives no polarisation.", "The lowest vibration at Γ, at 25 cm⁻¹, is too near zero to tell whether the crystal would distort."]}, "run_times": {"this_property": ["r²SCAN DFPT Γ-point phonons, permittivity and Born charges with their ground state (12 atoms, 96 k-points, further k-points of its own for the field's response): 19 s on 16 vCPUs (AMD EPYC).", "r²SCAN single point with Berry-phase polarisation, 5 runs (12 atoms, 112 k-points): 10 to 14 s each on 4 vCPUs (AMD EPYC), summing to 58 s.", "Together these used 8.9 vCPU-minutes."]}}